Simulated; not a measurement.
{"formula": "Sr3SbP", "space_group": "Pnma", "property": "surface energy and band edges", "of": {"face": "(0 0 1)", "termination": "2 Sr, with Sr at 0.57 Å beneath it as cut"}, "method": {"name": "r²SCAN+rVV10 on a slab, with HSE06 for the band edges that are marked so", "program": "dft", "known_error": "In our tests on ten faces, ionisation energies were on average 0.4 eV off in HSE06 and 0.8 in r²SCAN, and up to 1.1 and 1.7 too low (MgO), and seven faces' affinities 0.3 and 0.4 eV off on average, and up to 0.9 and 1.2; the surface energy is untested."}, "notes": ["The band edges are the crystal's own, and leave out the face's states in the gap.", "The cut breaks 6.5 Sr–Sb (3.32 to 3.65 Å) and 4.3 Sr–P (2.98 Å) bonds per nm², for the two new faces together.", "The slab is bare and stoichiometric. A learned potential (PET-OMat) chose its cut and starting positions, from which r²SCAN+rVV10 relaxed it, with its middle held. A reconstruction may have been missed.", "The values leave out spin–orbit coupling.", "The remaining notes are on the crystal's structure and ground state.", "The gap in r²SCAN+rVV10 is typically 20 to 30% too narrow, by our tests."], "caution": "The crystal's structure or ground state is in some doubt; see the notes after the results.", "values": {"surface_energy_J_per_m2": 0.71, "ionisation_energy_eV": 3.13, "electron_affinity_eV": 1.7, "ionisation_energy_hse06_eV": 3.26, "electron_affinity_hse06_eV": 1.63, "gap_at_face_eV": 1.29, "filled_surface_states_above_valence_top_eV": 0.15, "tensile_surface_stress_averaged_over_directions_N_per_m": 0.2, "outer_atoms_move_out_from_slab_middle_A": {"Sr": -0.36}}, "structure": {"cell": {"a": 8.293, "b": 11.159, "c": 7.808}, "sites": [["Sr", "4c", 0.0502, 0.25, 0.117], ["Sr", "8d", 0.1942, 0.0588, 0.6906], ["Sb", "4c", 0.428, 0.25, 0.9783], ["P", "4a", 0, 0, 0]], "relaxed_in": "r²SCAN+rVV10", "starting_structure": "a guess, made by putting other elements into another crystal's structure, and relaxing or resizing it with learned potentials", "slab": {"atoms": 60, "thickness_A": 23.4, "surface_cell": {"a": 8.29, "b": 11.16, "gamma": 90.0}}}, "ground_state": {"method": "r²SCAN+rVV10", "program": "dft", "energy_above_hull_meV_per_atom": 0, "magnetic_order": "none"}, "notes_on_the_results": {"notes": ["The remaining notes are on the crystal's structure and ground state.", "Learned potentials relaxed some other structures of this formula and put them higher, and DFT didn't calculate them, so one may still be lower."]}, "run_times": {"this_property": ["The learned potential PET-OMat, first guess at the structure, which DFT may not use (20 atoms): 8 s on 4 vCPUs (AMD EPYC).", "The learned potential PET-OMat, screening and relaxations of candidate slabs, 3 runs (at most 128 atoms): from 40 s (1 face) to 8.0 min (14 faces) on 16 vCPUs (AMD EPYC), summing to 10 min.", "r²SCAN+rVV10 relaxation in a fixed cell, 6 runs (cell with vacuum): from 23 s (20 atoms, 6 k-points, 5 steps) to 53 s (60 atoms, 6 k-points, 6 steps) on 16 vCPUs, summing to 4.0 min.", "r²SCAN+rVV10 single point, 12 runs: from 16 s (20 atoms, 4×4×4 k-mesh) to 75 s (40 atoms, 49 k-points, cell with vacuum) on 16 vCPUs, summing to 6.2 min.", "r²SCAN+rVV10 single point, 4 runs (20 atoms): from 21 s (18 k-points) to 43 s (3×3×3 k-mesh) on 4 vCPUs, summing to 1.9 min.", "r²SCAN+rVV10 single point with band energies, 3 runs (cell with vacuum): from 69 s (40 atoms, 16 k-points, bands at 16 k-points) to 1.8 min (60 atoms, 6 k-points, bands at 14 k-points) on 16 vCPUs (AMD EPYC), summing to 4.5 min.", "r²SCAN+rVV10 single point with band energies, 2 runs (20 atoms, bands at 1 k-point): 18 s (18 k-points) and 22 s (24 k-points) on 4 vCPUs (Intel Xeon).", "HSE06 single point with band energies (20 atoms, 3×3×3 k-mesh, bands at 2 k-points): 34 s on 32 vCPUs (Intel Xeon).", "HSE06 single point, 3 runs (cell with vacuum): from 54 s (20 atoms, 6 k-points) to 84 s (40 atoms, 4 k-points) on 16 vCPUs (AMD EPYC), summing to 3.7 min.", "Together these used 8.1 vCPU-hours.", "These runs were for 4 cuts of its faces together."]}}